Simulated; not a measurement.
{"formula": "BaMn2P2", "space_group": "I4/mmm", "property": "relaxed structure and ground state", "method": {"name": "rev-vdW-DF2", "program": "VASP 6.6.1", "in_general": "The crystal is relaxed with density functional theory in VASP, a plane-wave PAW code, using rev-vdW-DF2, a nonlocal van der Waals functional, with spin. DFT starts from a learned potential's guess (PET-MAD or PET-OMat) where that lies near the starting structure, and from the starting structure too where the guess goes far. A few collinear magnetic orders are tried wherever a moment survives, and the relaxation keeps the starting symmetry unless such an order lowers it. All this is at 0 K, for perfectly ordered crystals, without zero-point energy, spin–orbit coupling or a Hubbard U. VASP gives the energies, forces and stresses, and our own optimiser moves the atoms and the cell, with the stress corrected for the finite cutoff.", "caveats": ["This functional's exchange is a GGA's, which makes a magnetic insulator's gap far too narrow, or closes it. In our test rev-vdW-DF2 gave NiCl₂ 1.0 eV, where HSE06 gave 4.2."]}, "notes": ["This functional's exchange is a GGA's, which makes a magnetic insulator's gap far too narrow, or closes it. In our test rev-vdW-DF2 gave NiCl₂ 1.0 eV, where HSE06 gave 4.2."], "structure": {"cell": {"a": 3.776, "c": 12.746}, "sites": [["Ba", "2a", 0, 0, 0], ["Mn", "4d", 0, 0.5, 0.25], ["P", "4e", 0, 0, 0.3488]], "relaxed_in": "rev-vdW-DF2", "starting_structure": "a measured one from the Crystallography Open Database", "before_relaxation": {"space_group": "I4/mmm", "cell": {"a": 4.037, "c": 13.061}, "sites": [["Ba", "2a", 0, 0, 0], ["Mn", "4d", 0, 0.5, 0.25], ["P", "4e", 0, 0, 0.357]]}}, "values": {"volume_Å3_per_atom": 18.18, "density_g_per_cm3": 5.65, "formation_energy_eV_per_atom": -0.829, "band_gap_eV": 0.0, "magnetic_order": "ferromagnetic", "net_spin_moment_μB_per_formula_unit": 2.84, "largest_atomic_spin_moment_μB": 1.44}, "measured": ["The calculation began from the structure of COD 7221162 (Zeitschrift fuer Naturforschung, Teil B. Anorganische Chemie, Organische Chemie (33,1978-41,1986) 35 141 1980)."], "notes_on_the_results": {"notes": ["Relaxed BaMn₂P₂: space group I4/mmm, 5 atoms in the primitive cell, 18.18 Å³ per atom, 5.65 g/cm³", "Neighbours: Ba has 8 P at 3.29 Å [BaP₈ cube]. Mn has 4 P at 2.27 Å and 4 Mn at 2.67 Å [MnP₄ tetrahedron]. P has 4 Mn at 2.27 Å and 4 Ba at 3.29 Å. The shortest Ba–Mn distance is 3.70 Å and Ba–Ba 3.78 Å.", "Formation energy: −0.829 eV per atom, from bcc Ba (space group Im-3m), antiferromagnetic γ-Mn (space group I4/mmm, not its usual form) and black P (space group Cmce; measured enthalpies usually start from red P or else from white P, which lies higher).", "Magnetism: ferromagnetic, with a net moment of 2.84 μB per formula unit (μ₀M = 0.364 T). The moments within atomic spheres, whose radii are about 0.4 of each atom's shortest bond and so grow with it, are Ba −0.04, Mn 1.44, P −0.06 μB.", "This is the lowest state found from 15 collinear starts. On the structure relaxed from parallel spins, rougher runs with fewer k-points give the states these energies in meV per Mn, by the share of Mn–Mn pairs that are opposed: parallel, 0; none at 2.67 Å and all at 6.37 Å, +12.5; 1/4 at 2.67 Å and none at 6.37 Å, +40; half at 2.67 Å and half at 6.37 Å, +40; all at 2.67 Å and all at 6.37 Å (2.0 μB on Mn), +81. With the full k-points, and relaxed only where that promised a gain, the best other state lies 11.3 meV per Mn higher. The list leaves out further states, from +45 up.", "Band gap (rev-vdW-DF2): none, so it is a metal. The density of states at the Fermi level, averaged over about 0.1 eV, is 0.55 per eV per atom. Its spin polarisation is 36%, in favour of the minority spin."]}, "run_times": {"this_calculation": ["The learned potential PET-OMat, first guess at the structure, which DFT may not use (5 atoms): 7 s on 4 vCPUs (AMD EPYC).", "VASP, rev-vdW-DF2 single point, 23 runs: from 23 s (5 atoms, 75 k-points, spin-polarised, light settings) to 3.5 min (10 atoms, 270 k-points, spin-polarised) on 16 vCPUs, summing to 37 min.", "VASP, rev-vdW-DF2 single point (20 atoms, 108 k-points, spin-polarised, light settings): 4.0 min on 32 vCPUs (AMD EPYC).", "The learned potential PET-OMat, finite-difference Hessian to precondition DFT's relaxation, 4 runs: from 10 s (5 atoms) to 12 s (10 atoms) on 4 vCPUs (AMD EPYC), summing to 44 s.", "VASP, rev-vdW-DF2 relaxation, 4 runs (spin-polarised): from 1.7 min (5 atoms, 243 k-points, 3 steps) to 8.3 min (10 atoms, 120 k-points, 4 steps) on 16 vCPUs, summing to 19 min.", "VASP, rev-vdW-DF2 single point with band energies (5 atoms, 512 k-points, bands at 128 k-points, spin-polarised): 2.1 min on 16 vCPUs (AMD EPYC).", "Together these used 18 vCPU-hours."]}}